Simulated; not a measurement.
{"material": "amorphous SiO₂/largely crystalline HfO₂ with an oxide layer of 75% Ce and 25% Gd", "family": "dipole layers between amorphous silica and largely crystalline hafnia", "design": {"dopant": "Ce", "codopant": "Gd", "share": 25}, "added_cations_1e14_per_cm2": {"Ce": 5.44, "Gd": 1.81}, "method": "Learned potentials made this structure. NEP89 quenched the two films, and PET-MAD relaxed them, and then, with every mass set to 25 u, melted the middle of the stack at 5000 K, held it at 3200 K for 4.5 ps, cooled it to 1400 K in 9 ps and then to 100 K, and relaxed it. r²SCAN in VASP at 420 eV (PAW, Γ point, dipole correction) then relaxed it for up to 12 steps, towards 0.12 eV/Å. Atoms tagged 0 stayed where the potentials put them, and those tagged 2 moved as one body. A threshold shift is the vacuum step of a blank, which is the same stack with a layer of HfO₂, less this stack's. The learned potential is poor for open 4f shells, so it melted Y in place of Gd, and only the DFT relaxation tells the two apart. There Gd is trivalent, with its 4f electrons held in the core, so their levels are left out of the gap. Our DFT code has no PAW file of Eu, Gd or Yb with 4f in the core, so VASP calculated these cells. The undoped ones are our DFT code's.", "check_against_measurements": "This method missed its check: for six elements, differences between mean shifts were 0.32 V off, where 0.25 was allowed and predicting no change gives 0.44. That supports a large change's direction, and not its size. The other quantities are unchecked. No measured shift was compared for Ce. Measured with Gd alone, in other stacks: about −0.35 V from a cap of unknown dose, though +0.11 V without the gate's silicon overlayer (Caraveo-Frescas et al., Applied Physics Letters, 2012).", "limits": "There is no silicon channel, gate metal or fixed charge, and the layer was put at the interface by hand. The potentials have no explicit long-range electrostatics. PET-MAD's energies favour large dipoles more than r²SCAN's do, so it probably exaggerates differences between layers. The slab's free faces can set its gap. The melt's height is fixed by an assumed volume for each oxide, which the added thickness mostly repeats.", "note": "This is one small glass. Its step scatters from glass to glass by 0.6 to 1.2 V, depending on the layer, so only the mean of many is a prediction. A state's shares are of its weight inside VASP's PAW spheres, and another division would give other shares.", "zero_of_the_shifts": "The blank only adds HfO₂ to HfO₂, which should shift nothing, yet its vacuum step lies 0.26 ± 0.05 V from that of the stack with no layer, for an unknown cause. So the zero of these shifts is unsure by about that much, and those from the blank were mostly more negative than the measured ones.", "threshold_shift_of_all_cells_V": {"mean": -0.508, "standard_error": 0.065, "cells": 121, "mean_from_the_stack_with_no_layer": -0.233}, "r2SCAN": {"vacuum_step_hafnia_less_silica_eV": -1.338, "slab_gap_eV": 1.374, "highest_filled_state_shares": {"O": 0.9, "Si": 0.0, "Hf": 0.0, "Ce": 0.09, "Gd": 0.01}, "lowest_empty_state_shares": {"O": 0.01, "Si": 0.0, "Hf": 0.0, "Ce": 0.99, "Gd": 0.0}, "threshold_shift_V": 0.791, "largest_force_left_eV_per_angstrom": 0.194, "dopants": {"Ce": {"effective_coordination_number": 4.79, "oxygen_bond_angstrom": 2.231, "share_of_its_oxygens_on_Si": 0.46, "share_of_its_oxygens_on_Hf": 0.43}, "Gd": {"effective_coordination_number": 5.83, "oxygen_bond_angstrom": 2.361, "share_of_its_oxygens_on_Si": 0.33, "share_of_its_oxygens_on_Hf": 0.42}}, "Si_O_Si_bridges": 41, "oxygens_on_one_Si": 14, "O_O_bonds": 0}, "structure_from_the_learned_potentials": {"cell_angstrom": [10.5, 10.5, 29.0], "elements": "O O Si Si O O O O O Si O O O Si Si Si O O Si O Si O O Si O Si O Si O O O O O O O Si Si O Si O Si Si Si O O O Si Si O Si O O O O Si O O Si O O O O O O Si O O O O O Si O Hf O O O O Hf Hf Hf O O O O O Hf O Hf O Hf O O O O Hf Hf O O Hf O O O Hf Hf Hf O O O O Hf O O Hf O O Hf Hf O O O O O O O O Hf O Hf O O O O Hf O O O Hf Hf O Hf O O Hf O O O Ce O Ce O O O O O Ce O O Ce Ce Gd Ce O O O Gd O O", "tags": "01011100010100111110101100111011011000000010000101000001101110110101001122121222111121212111222212121112122211222112112212211112111212212221121211111111111111111111111", "positions_angstrom": [[4.548, 9.423, 6.183], [9.614, 3.717, 9.344], [1.286, 8.733, 8.792], [0.741, 1.01, 9.888], [3.942, 1.278, 10.819], [2.472, 5.229, 10.012], [8.358, 1.677, 8.354], [8.595, 7.397, 7.647], [8.01, 4.345, 7.459], [4.08, 5.412, 9.901], [7.079, 8.586, 5.694], [9.761, 1.021, 10.645], [4.397, 6.359, 8.57], [4.321, 5.8, 7.074], [4.368, 10.478, 11.757], [3.777, 7.443, 12.082], [9.181, 8.624, 10.141], [8.334, 4.564, 11.713], [9.353, 4.823, 10.495], [0.946, 1.65, 8.336], [9.355, 7.454, 9.066], [2.76, 8.645, 8.105], [6.018, 1.548, 9.582], [7.971, 3.765, 13.108], [8.089, 6.135, 5.468], [7.242, 4.876, 6.114], [5.977, 0.037, 11.837], [4.549, 2.248, 9.624], [3.366, 3.065, 14.535], [6.336, 0.711, 5.212], [4.559, 6.297, 11.178], [2.174, 6.984, 11.952], [6.229, 2.314, 7.251], [3.691, 0.303, 13.193], [2.28, 4.36, 12.525], [0.662, 1.818, 6.725], [0.393, 9.435, 6.118], [3.767, 2.085, 8.185], [6.037, 2.273, 5.653], [2.039, 2.406, 6.149], [8.977, 3.139, 7.923], [6.831, 1.205, 8.252], [9.246, 1.18, 12.198], [0.237, 0.528, 5.819], [6.647, 10.227, 7.631], [4.456, 2.57, 5.513], [3.451, 2.866, 6.768], [7.008, 9.619, 12.654], [1.895, 8.942, 5.676], [1.785, 5.453, 11.47], [9.952, 2.892, 6.64], [6.951, 3.549, 5.142], [3.434, 4.455, 7.05], [9.718, 8.455, 5.524], [8.378, 7.651, 6.06], [1.558, 1.985, 10.878], [0.097, 9.282, 14.221], [3.227, 8.516, 6.531], [8.018, 2.219, 12.537], [0.17, 5.404, 11.279], [4.536, 3.618, 16.776], [3.613, 6.975, 6.204], [0.187, 10.077, 16.62], [4.669, 3.861, 9.928], [6.135, 9.835, 6.133], [8.741, 6.16, 9.835], [0.512, 7.299, 8.969], [7.192, 8.17, 11.989], [0.296, 9.447, 7.731], [5.799, 5.492, 6.508], [1.16, 9.891, 15.264], [1.308, 9.933, 9.926], [1.456, 0.042, 22.328], [5.29, 8.796, 21.849], [5.639, 8.824, 16.667], [0.087, 0.045, 23.801], [7.106, 7.081, 20.206], [9.293, 1.791, 23.429], [1.455, 7.042, 22.327], [9.293, 8.79, 23.431], [4.259, 7.384, 13.625], [7.614, 3.584, 16.637], [9.881, 1.834, 18.103], [4.342, 0.225, 19.523], [5.336, 7.044, 23.807], [6.121, 7.157, 18.042], [8.147, 0.041, 23.857], [3.376, 5.149, 19.855], [2.568, 1.792, 22.045], [8.75, 5.389, 19.693], [4.433, 0.657, 16.684], [7.535, 8.854, 18.15], [0.088, 7.044, 23.802], [8.147, 3.542, 23.856], [4.04, 8.79, 23.432], [6.704, 7.042, 22.333], [6.784, 1.683, 18.268], [0.04, 5.297, 21.844], [0.701, 0.126, 18.526], [7.816, 1.792, 22.045], [2.096, 5.091, 18.385], [7.078, 0.022, 20.209], [6.089, 3.801, 18.147], [1.455, 3.542, 22.328], [3.159, 8.875, 19.86], [8.147, 7.041, 23.858], [5.336, 0.043, 23.806], [7.816, 5.293, 22.044], [9.594, 10.407, 19.661], [3.306, 1.809, 20.04], [7.818, 8.791, 22.045], [5.336, 3.543, 23.807], [4.04, 5.291, 23.433], [9.161, 3.938, 14.257], [7.105, 3.566, 20.057], [4.04, 1.79, 23.434], [5.814, 10.328, 18.21], [2.628, 7.001, 20.317], [0.041, 8.796, 21.845], [5.29, 5.296, 21.85], [1.931, 3.484, 20.284], [0.087, 3.543, 23.8], [2.895, 3.542, 23.856], [4.941, 5.641, 18.721], [4.857, 8.422, 18.968], [8.31, 1.794, 19.636], [4.441, 3.292, 19.494], [6.705, 0.041, 22.334], [1.118, 3.153, 16.503], [5.992, 6.202, 16.157], [9.682, 7.173, 19.642], [2.895, 0.041, 23.856], [3.111, 2.228, 16.34], [0.04, 1.796, 21.843], [2.569, 8.792, 22.041], [1.886, 0.089, 20.297], [9.292, 5.291, 23.43], [6.704, 3.542, 22.333], [5.289, 1.797, 21.849], [0.67, 3.54, 18.53], [8.662, 7.203, 13.983], [2.894, 7.041, 23.855], [8.451, 8.702, 19.936], [2.568, 5.292, 22.043], [2.415, 8.928, 15.586], [6.632, 9.52, 14.226], [1.079, 6.77, 17.145], [9.592, 3.512, 19.93], [9.252, 7.735, 12.161], [8.562, 10.212, 12.569], [9.609, 7.189, 16.403], [1.752, 0.931, 15.1], [10.017, 5.073, 17.977], [1.786, 8.856, 18.42], [9.782, 2.126, 15.679], [2.155, 1.707, 18.315], [6.713, 4.434, 13.87], [4.482, 9.376, 15.044], [8.066, 5.371, 15.734], [4.302, 5.189, 15.005], [2.18, 2.191, 12.918], [2.479, 6.084, 15.889], [8.463, 0.746, 15.548], [3.936, 8.936, 11.391], [8.733, 9.028, 15.461], [7.448, 5.539, 18.17], [10.462, 1.607, 13.186]]}, "structure_after_r2SCAN": {"cell_angstrom": [10.5, 10.5, 29.0], "elements": "O O Si Si O O O O O Si O O O Si Si Si O O Si O Si O O Si O Si O Si O O O O O O O Si Si O Si O Si Si Si O O O Si Si O Si O O O O Si O O Si O O O O O O Si O O O O O Si O Hf O O O O Hf Hf Hf O O O O O Hf O Hf O Hf O O O O Hf Hf O O Hf O O O Hf Hf Hf O O O O Hf O O Hf O O Hf Hf O O O O O O O O Hf O Hf O O O O Hf O O O Hf Hf O Hf O O Hf O O O Ce O Ce O O O O O Ce O O Ce Ce Gd Ce O O O Gd O O", "tags": "01011100010100111110101100111011011000000010000101000001101110110101001122121222111121212111222212121112122211222112112212211112111212212221121211111111111111111111111", "positions_angstrom": [[4.548, 9.423, 6.183], [9.67, 3.702, 9.301], [1.286, 8.733, 8.792], [0.721, 0.987, 9.846], [3.907, 1.176, 10.725], [2.45, 5.155, 9.975], [8.358, 1.677, 8.354], [8.595, 7.397, 7.647], [8.01, 4.345, 7.459], [4.063, 5.356, 9.857], [7.079, 8.586, 5.694], [9.743, 0.97, 10.58], [4.397, 6.359, 8.57], [4.321, 5.8, 7.074], [4.349, 10.308, 11.552], [3.718, 7.394, 11.943], [9.211, 8.606, 10.153], [8.263, 4.394, 11.567], [9.352, 4.772, 10.464], [0.946, 1.65, 8.336], [9.352, 7.442, 9.072], [2.76, 8.645, 8.105], [6.031, 1.559, 9.584], [7.899, 3.607, 12.948], [8.089, 6.135, 5.468], [7.242, 4.876, 6.114], [5.958, -0.256, 11.537], [4.546, 2.217, 9.609], [3.485, 2.737, 14.322], [6.336, 0.711, 5.212], [4.535, 6.212, 11.15], [2.137, 6.87, 11.927], [6.229, 2.314, 7.251], [3.756, 0.086, 13.028], [2.322, 4.227, 12.49], [0.662, 1.818, 6.725], [0.393, 9.435, 6.118], [3.767, 2.085, 8.185], [6.037, 2.273, 5.653], [2.039, 2.406, 6.149], [8.977, 3.139, 7.923], [6.831, 1.205, 8.252], [9.203, 1.028, 12.12], [0.237, 0.528, 5.819], [6.647, 10.227, 7.631], [4.456, 2.57, 5.513], [3.451, 2.866, 6.768], [6.973, 9.415, 12.464], [1.895, 8.942, 5.676], [1.78, 5.32, 11.455], [9.952, 2.892, 6.64], [6.951, 3.549, 5.142], [3.434, 4.455, 7.05], [9.718, 8.455, 5.524], [8.378, 7.651, 6.06], [1.52, 1.988, 10.828], [0.024, 9.055, 13.942], [3.227, 8.516, 6.531], [7.972, 2.047, 12.451], [0.155, 5.282, 11.322], [4.665, 3.275, 16.517], [3.613, 6.975, 6.204], [0.14, 9.858, 16.351], [4.668, 3.821, 9.921], [6.135, 9.835, 6.133], [8.781, 6.129, 9.831], [0.512, 7.299, 8.969], [7.285, 7.945, 11.91], [0.296, 9.447, 7.731], [5.799, 5.492, 6.508], [1.112, 9.588, 15.02], [1.321, 9.933, 9.923], [1.497, -0.258, 21.979], [5.332, 8.497, 21.5], [5.769, 8.605, 16.416], [0.129, -0.254, 23.452], [7.121, 6.84, 19.884], [9.334, 1.492, 23.079], [1.497, 6.742, 21.978], [9.334, 8.491, 23.082], [4.303, 7.465, 13.435], [7.765, 3.282, 16.42], [9.945, 1.559, 17.852], [4.384, -0.065, 19.252], [5.377, 6.745, 23.458], [6.18, 6.866, 17.809], [8.189, -0.258, 23.508], [3.424, 4.846, 19.508], [2.609, 1.492, 21.696], [8.834, 5.06, 19.433], [4.467, 0.384, 16.507], [7.695, 8.513, 17.818], [0.13, 6.745, 23.453], [8.189, 3.243, 23.506], [4.082, 8.491, 23.083], [6.746, 6.743, 21.984], [6.856, 1.396, 18.014], [0.082, 4.998, 21.495], [0.753, -0.131, 18.221], [7.857, 1.493, 21.696], [2.177, 4.779, 18.024], [7.133, -0.31, 19.873], [6.197, 3.493, 17.87], [1.497, 3.243, 21.978], [3.206, 8.598, 19.55], [8.188, 6.742, 23.509], [5.378, -0.256, 23.457], [7.858, 4.994, 21.695], [9.652, 10.095, 19.344], [3.36, 1.531, 19.728], [7.86, 8.492, 21.696], [5.378, 3.244, 23.458], [4.081, 4.992, 23.084], [9.107, 3.82, 14.066], [7.183, 3.262, 19.776], [4.082, 1.491, 23.085], [5.869, 10.046, 17.963], [2.683, 6.708, 19.949], [0.083, 8.497, 21.496], [5.331, 4.997, 21.501], [1.983, 3.192, 19.947], [0.129, 3.244, 23.451], [2.937, 3.243, 23.506], [4.993, 5.348, 18.406], [4.896, 8.151, 18.655], [8.394, 1.498, 19.349], [4.502, 3.0, 19.19], [6.746, -0.258, 21.985], [1.145, 2.836, 16.168], [6.232, 5.961, 15.936], [9.726, 6.836, 19.444], [2.937, -0.258, 23.507], [3.163, 1.943, 16.117], [0.082, 1.497, 21.494], [2.61, 8.493, 21.692], [1.928, -0.193, 19.971], [9.333, 4.992, 23.08], [6.746, 3.243, 21.984], [5.331, 1.498, 21.5], [0.727, 3.295, 18.175], [8.625, 6.974, 13.971], [2.936, 6.742, 23.506], [8.543, 8.389, 19.646], [2.609, 4.993, 21.694], [2.262, 8.494, 15.347], [6.53, 9.376, 14.011], [1.394, 6.592, 16.722], [9.676, 3.219, 19.625], [9.372, 7.702, 12.204], [8.499, 10.071, 12.429], [9.83, 6.986, 16.211], [1.932, 0.529, 14.896], [10.036, 4.774, 17.629], [1.875, 8.626, 18.082], [9.592, 1.922, 15.489], [2.214, 1.429, 18.003], [6.556, 4.137, 13.637], [4.423, 9.195, 14.863], [8.36, 5.241, 15.69], [4.646, 4.784, 14.713], [2.17, 2.013, 12.827], [2.823, 5.826, 15.588], [8.318, 0.475, 15.435], [3.794, 8.821, 11.125], [8.531, 8.781, 15.475], [7.505, 5.234, 17.958], [10.406, 1.395, 13.157]]}, "run_times": ["melt and quench of 2 cells with the learned potential PET-MAD, 64 runs (167 atoms): 2,707 to 6,148 s each on 4 vCPUs (AMD EPYC, Intel Xeon).", "r²SCAN relaxation in VASP, 127 runs (167 atoms): 1,610 to 22,745 s each on 16 vCPUs (AMD EPYC, Intel Xeon).", "HSE06 single point in VASP, 4 runs (167 atoms): 1,684 to 2,945 s each on 16 vCPUs (AMD EPYC, Intel Xeon).", "r²SCAN relaxation in VASP, with no result as it passed its time limit: 24,004 s on 16 vCPUs (Intel Xeon)."]}